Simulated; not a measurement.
{"formula": "FeCoGaGe", "space_group": "F-43m", "property": "band gap", "method": {"name": "HSE06, without phonons or spin–orbit coupling", "program": "dft", "known_error": "In our tests HSE06 closed several narrow gaps, of up to 0.3 eV, and an optical one of 0.75 eV. A zero can also be false where the real crystal has a lower symmetry."}, "notes": ["The remaining notes are on the crystal's structure and ground state.", "r²SCAN puts the magnetic metals Cr, Fe and Co too low in energy beside many of their compounds, so one that has been made can seem unstable, most of all where that element is among its competing phases.", "r²SCAN can give a metal moments that are too large, or that the real one lacks, and can choose the wrong order."], "caution": "The crystal's structure or ground state is in some doubt; see the notes after the results.", "values": {"band_gap_eV": 0.0}, "structure": {"cell": {"a": 5.757}, "sites": [["Fe", "4a", 0, 0, 0], ["Co", "4b", 0.5, 0.5, 0.5], ["Ga", "4c", 0.25, 0.25, 0.25], ["Ge", "4d", 0.75, 0.75, 0.75]], "relaxed_in": "r²SCAN", "starting_structure": "a calculated one from the Alexandria database"}, "ground_state": {"method": "r²SCAN", "program": "dft", "energy_above_hull_meV_per_atom": 213, "band_gap_eV": 0.0, "magnetic_order": "antiferromagnetic"}, "notes_on_the_results": {"notes": ["The remaining notes are on the crystal's structure and ground state.", "In its magnetic order, a distortion strains the crystal by up to 1.7%, which is averaged out in the structure that is given."]}, "run_times": {"this_property": ["HSE06 single point with band energies (8 atoms, 245 k-points, bands at 11 k-points, spin-polarised): 58 s on 16 vCPUs (AMD EPYC).", "HSE06 single point (8 atoms, 245 k-points, spin-polarised): 33 s on 16 vCPUs (AMD EPYC).", "Together these used 24 vCPU-minutes."]}}